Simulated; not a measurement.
{"formula": "Sb2Te2O7", "space_group": "C2/m", "property": "large polarons", "method": {"name": "r²SCAN+rVV10, by Fröhlich's model and Feynman's solution of it, from the band masses, the Born charges and the vibrations at Γ, with the response to a field in r²SCAN", "program": "dft", "known_error": "In our tests on six simple semiconductors and halides, the electrons' coupling lay within 20% of the value that follows from measurements in five (listed by Devreese, arXiv:cond-mat/0004497) and was half of it in CuCl (whose measured phonon we took from memory), and holes, edges of d or f bands and compounds of Pb, Bi or Po weren't tested."}, "notes": ["The values leave out spin–orbit coupling.", "The remaining notes are on the crystal's structure and ground state.", "The gap in r²SCAN+rVV10 is typically 20 to 30% too narrow, by our tests."], "caution": "Some of these results are doubtful; see the notes after them.", "values": {"electron_frohlich_coupling": null, "electron_polaron_binding_meV": null, "electron_polaron_mass_m_e": null, "hole_frohlich_coupling": null, "hole_polaron_binding_meV": null, "hole_polaron_mass_m_e": null, "mean_longitudinal_polar_phonon_meV": null}, "structure": {"cell": {"a": 8.134, "b": 7.549, "c": 5.798, "beta": 100.29}, "sites": [["Sb", "4g", 0, 0.2847, 0], ["Te", "4i", 0.2443, 0, 0.5604], ["O", "2c", 0, 0, 0.5], ["O", "4i", 0.4768, 0, 0.2106], ["O", "8j", 0.2476, 0.1914, 0.7713]], "relaxed_in": "r²SCAN+rVV10", "starting_structure": "a calculated one from the Alexandria database"}, "ground_state": {"method": "r²SCAN+rVV10", "program": "dft", "energy_above_hull_meV_per_atom": 124, "magnetic_order": "none"}, "notes_on_the_results": {"notes": ["A vibration at Γ is too near zero to tell whether the crystal would distort. It lies at 19i cm⁻¹, and its kinetic energy is 57% O and 33% Sb. The model can't be solved with that vibration. ε∞, which doesn't depend on the vibrations, is 4.80."]}, "run_times": {"this_property": ["r²SCAN+rVV10 finite-difference Γ-point phonons with their ground state (11 atoms, 96 k-points): 31 s on 16 vCPUs (AMD EPYC).", "r²SCAN DFPT permittivity and Born charges with their ground state (11 atoms, 96 k-points, further k-points of its own for the field's response): 25 s on 16 vCPUs (Intel Xeon).", "r²SCAN+rVV10 single point with band energies, 2 runs (11 atoms, 54 k-points): 13 s (bands at 196 k-points) and 14 s (bands at 105 k-points) on 16 vCPUs (Intel Xeon).", "r²SCAN+rVV10 single point with band energies, 3 runs (11 atoms, 54 k-points): from 9 s to 17 s (both of those: bands at 27 k-points) on 4 vCPUs (Intel Xeon), summing to 43 s.", "Together these used 25 vCPU-minutes."]}}